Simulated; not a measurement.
{"formula": "V6O7F5", "space_group": "C2", "property": "Bader charges", "method": {"name": "r²SCAN+U (U = 1 eV on V), with Bader's analysis of the density", "program": "our DFT code", "known_error": "In our tests on over 100 crystals, our DFT code's and VASP's mean charges of an element differed by 0.01 e in the median, and by about 0.3 e at most, in perchlorates, where our DFT code's match a calculation with all the electrons."}, "notes": ["Sites are numbered by element in the order of the structure's list, and are given only where an element's atoms differ by 0.05 e or more.", "A Bader charge is not an oxidation state: in a salt it's usually smaller, and in an alloy it also counts how the atoms share the space.", "Our own script averages the atoms' charges, and gives any maximum of the density on a bond between two like atoms of a non-metal or metalloid to those atoms.", "Electrons between the atoms, as in an electride, count as an atom's unless the density has a maximum there.", "The remaining notes are on the crystal's structure and ground state.", "r²SCAN+U can choose the wrong magnetic order, or give one to a crystal that really has none."], "caution": "The crystal's structure or ground state is in some doubt; see the notes after the results.", "structure": {"cell": {"a": 6.65, "b": 6.371, "c": 9.13, "beta": 90.22}, "sites": [["V", "2a", 0, 0, 0], ["V", "2b", 0, 0.5324, 0.5], ["V", "4c", 0.0079, 0.0305, 0.3256], ["V", "4c", 0.0283, 0.5322, 0.8244], ["O", "2a", 0, 0.7095, 0], ["O", "4c", 0.0067, 0.3341, 0.6608], ["O", "4c", 0.007, 0.7306, 0.6595], ["O", "4c", 0.1874, 0.029, 0.166], ["F", "2a", 0, 0.3206, 0], ["F", "4c", 0.1956, 0.0329, 0.5022], ["F", "4c", 0.2083, 0.0219, 0.8344]], "relaxed_in": "r²SCAN+U (U = 1 eV on V)", "starting_structure": "a calculated one from the Materials Project"}, "values": {"mean_charges_e": {"V": 2.04, "O": -1.2, "F": -0.78}, "charges_of_unlike_sites_e": {"V1": 2.0, "V2": 2.14, "V3": 2.03, "V4": 2.03}, "mean_basin_volumes_Å3": {"V": 7.9, "O": 12.6, "F": 11.5}}, "ground_state": {"method": "r²SCAN+U", "program": "our DFT code", "energy_above_hull_meV_per_atom": 29, "magnetic_order": "ferromagnetic"}, "notes_on_the_results": {"notes": ["The remaining notes are on the crystal's structure and ground state.", "The crystal comes out as a metal with its U, which suits insulators: a U favours moments, and an order of charges or orbitals that would open a gap can be missed."]}, "run_times": {"this_property": ["Our DFT code, r²SCAN+U single point with Bader charges (18 atoms, 512 k-points, spin-polarised): 3.0 min on 16 vCPUs (AMD EPYC)."]}}